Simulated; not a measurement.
{"formula": "Al8SbAs7", "space_group": "F-43m", "property": "point defect", "of": {"defect": "Sb on As's site", "site": ["As", "4b", 0.5, 0.5, 0.5]}, "method": {"name": "HSE06 supercell at one k-point, with the atoms relaxed from where r²SCAN left them after a search in PBEsol, and corrected for its size, with r²SCAN's changes of energy in a larger supercell of 128 atoms", "program": "VASP 6.6.1, with our DFT code for the band gap and the permittivities, and pydefect 0.10.1 for the correction", "known_error": "This sort of defect wasn't checked systematically, but donors' levels deeper than 0.1 eV were 0.3 eV from measured ones on average, and anion vacancies' 0.5 eV; those tests had no larger supercell and no relaxation in the hybrid."}, "notes": ["An electron that might trap itself beside it wasn't sought. Only the nearest neighbours are listed, so longer bonds may be left out. An element's sites are numbered in the order in which the structure lists them.", "The remaining notes are on the crystal's structure and ground state.", "The gap in r²SCAN is typically 20 to 30% too narrow, by our tests.", "With spin–orbit coupling a gap in r²SCAN is usually too narrow, so it needn't be nearer the real one than the gap without."], "values": {"host_band_gap_eV": 1.69, "stable_charges": [0], "transition_levels": []}, "structure": {"cell": {"a": 11.485}, "sites": [["Al", "16e", 0.13, 0.13, 0.13], ["Al", "16e", 0.6246, 0.6246, 0.6246], ["Sb", "4a", 0, 0, 0], ["As", "4b", 0.5, 0.5, 0.5], ["As", "24g", 0.5004, 0.25, 0.25]], "relaxed_in": "r²SCAN", "starting_structure": "an ordered model of a disordered alloy, made by putting other elements into a structure from the Materials Project or the Crystallography Open Database and relaxing it with the learned potential PET-OMat"}, "ground_state": {"method": "r²SCAN", "program": "our DFT code", "energy_above_hull_meV_per_atom": 20, "magnetic_order": "none"}, "notes_on_the_results": {"notes": ["Charges from +2 to −2 were calculated, in a supercell of 64 atoms whose images lie 11.5 Å apart. There, at one mean-value k-point, away from Γ, VASP relaxed 29 defect structures with PBEsol, and then, with r²SCAN, the best at each charge that the defect held. A relaxation stops, often at its first step in the second functional, once it is predicted to gain under 4 meV more in the first or 8 meV in the second, and that gain is counted. One that runs out of steps may have up to 50 meV left. The size correction (after Kumagai and Oba) uses a static permittivity of 10.5. Each of two sites of As had its own search through the charges. The numbers here are for the site As1, on which the defect costs least in r²SCAN, to within 0.1 eV, in mid-gap.", "VASP then relaxed the perfect cell and one of the defect's structures in HSE06, on the same lattice. The perfect cell's atoms moved by up to 0.01 Å, which gained 0.01 eV, and the defect's structures were given the same moves beforehand. The valence-band top is the perfect cell's highest level, moved by r²SCAN's step from its k-point to the true top. The gap of 1.69 eV is HSE06's by our DFT code on r²SCAN's structure, plus the 0.04 eV by which relaxing widened it at the cell's k-point. These values leave out spin–orbit coupling, which narrows the ground state's gap by 0.12 eV.", "With r²SCAN, VASP also relaxed the states that are stable or nearly so in a larger supercell, of 128 atoms whose images lie 16.2 Å apart, and corrected them likewise. That changed their energies by 0.00 eV at 0. HSE06 wasn't run in that cell, and its energies at those charges are given the same changes.", "The defect is neutral at every Fermi level, with no level found in the gap. No positive state was found to be stable in the gap. No negative state was found to be stable in the gap.", "Counting from the valence-band top, the study from r²SCAN's energies, in HSE06's gap of 1.65 eV on r²SCAN's structure, has no level in the gap.", "At a charge of 0, it has 4 Al at 2.62 Å, where As had 4 Al at 2.48 Å.", "The defect's own relaxation in HSE06 gained 0.00 eV at 0.", "The levels on the other site are only for information, and are from r²SCAN's energies in the first supercell, counted from HSE06's valence-band top. On As2 it costs 0.05 eV more in mid-gap, and has no level in the gap."]}, "run_times": {"this_property": ["Our DFT code, r²SCAN single point (16 atoms, 3×3×3 k-mesh): 7 s on 4 vCPUs (AMD EPYC).", "Our DFT code, HSE06 single point (16 atoms, 4×4×4 k-mesh): 30 s on 16 vCPUs (AMD EPYC).", "Our DFT code, r²SCAN single point with band energies (16 atoms, 4×4×4 k-mesh, bands at 4 k-points): 11 s on 4 vCPUs (AMD EPYC).", "Our DFT code, r²SCAN DFPT Γ-point phonons, permittivity and Born charges with their ground state (16 atoms, 4×4×4 k-mesh, 4×4×4 k-mesh for the density and further k-points of its own for the field's response): 36 s on 16 vCPUs (AMD EPYC).", "pydefect, finite-size charge corrections, 27 runs: 2 to 3 s each on 4 vCPUs, summing to 55 s.", "Its runs, timed or not, include those on the perfect crystal, and the semilocal search for the defect's structures."]}}